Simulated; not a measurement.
{"formula": "Mg5Ga6", "space_group": "P6_3/mcm", "property": "optical response and colour of a metal", "method": {"name": "r²SCAN", "program": "dft", "known_error": "In our tests on 21 metals, its reflectance near 633 nm missed the measured one by 4 percentage points in the median, but by 19 to 28 in copper, TiN and AuAl₂, and in an earlier test by 38 in VN."}, "notes": ["The spectrum is that of independent particles, without local fields or spin–orbit coupling. The free electrons' damping isn't calculated, but taken as 0.1 eV. The transitions between bands are smeared by 0.1 eV, and their lifetimes, which would smooth peaks and dips, are left out.", "A reflectance is a flat surface's at normal incidence, and the colour is that of its mirror reflection in daylight. They and ε are means over polarisations. The film is free-standing and has that mean ε, and the sunlight is AM1.5G. The sphere is far smaller than the wavelength, and a value for a range is a mean over photon energy. The dip is the lowest clear local minimum from 390 to 750 nm, and its place is only rough.", "The lowest plasmon is taken as the first energy at which ε₁ rises through zero with an ε₂ under 2, or under 5 if that zero is sharp. The strongest peak of energy loss can lie far higher. Over 8 eV ε₁ often grazes zero, so the plasmon can be many eV wide, and another zero could have counted. Its energy hasn't been tested against measurement."], "caution": "The crystal's structure or ground state is in some doubt; see the notes after the results.", "structure": {"cell": {"a": 6.567, "c": 11.379}, "sites": [["Mg", "4d", "1/3", "2/3", 0], ["Mg", "6g", 0.4259, 0, 0.25], ["Ga", "12k", 0.2304, 0, 0.6071]], "relaxed_in": "r²SCAN", "starting_structure": "a guess, made by putting other elements into another crystal's structure, and relaxing or resizing it with learned potentials"}, "values": {"unscreened_plasma_energy_of_free_electrons_eV": 6.09, "least_unscreened_plasma_energy_over_polarisations_eV": 4.29, "polarisation_of_plasmon_and_onset": "along c", "lowest_plasmon_eV": 13.11, "interband_onset_eV": null, "reflectance_percent": {"450 nm": 75, "550 nm": 76, "633 nm": 71, "650 nm": 71}, "permittivity_at_633_nm": {"ε1": -15, "ε2": 36}, "dip_in_reflectance": {"wavelength_nm": 670, "reflectance_percent": 71}, "interband_ε2": {"0.5 eV": 85, "0.75 eV": 60, "1 eV": 45, "1.25 eV": 38, "1.5 eV": 39, "2 eV": 35, "3 eV": 14, "5 eV": 2.8}, "plasmonic_quality_−ε1/ε2_at_633_nm": 0.43, "colour_CIELAB": {"L*": 89, "a*": -2, "b*": 0, "C*": 2}, "sunlight_absorbed_by_an_opaque_piece_percent": 25, "daylight_through_a_10_nm_film_percent": 11, "width_of_hyperbolic_range_eV": 0.0, "absorption_of_a_small_sphere_in_water_um2_per_um3": {"400 to 700 nm": 8.1, "700 to 1350 nm": 2.6}, "mean_interband_ε2_from_800_to_2500_nm": 49}, "ground_state": {"method": "r²SCAN", "program": "dft", "energy_above_hull_meV_per_atom": 68, "magnetic_order": "none"}, "notes_on_the_results": {"notes": ["The free electrons' plasma energy is 6.09 eV (4.3 across c and 8.6 along c). The plasmon is given for light polarised along c, where the crystal conducts best. With the transitions between bands, the lowest plasmon lies at 13.11 eV, where that polarisation's ε₁ rises through zero and ε₂, with the free electrons' part, is 0.11.", "For light polarised along c, the ε₂ of the transitions between bands is already over 1 at 0.3 eV, the lowest energy that is looked at, so no onset is given. A clear window, in which it stays under 1 just above the plasmon, is looked for only where the plasmon lies under 5 eV.", "At 633 nm, depending on the polarisation, it reflects 69% across c and 76% along c, a contrast of 7 points.", "The absorption of a small sphere of it in water has no strong, clear peak between 0.5 and 5 eV, but rises to 76 μm² per μm³ by 5 eV. The sphere's plasmon needs ε₁ near −3.5 and a small ε₂.", "The remaining notes are on the crystal's structure and ground state.", "Another structure of this formula, one from Alexandria in space group Cmmm, lies 36 meV per atom below the crystal."]}, "run_times": {"this_property": ["r²SCAN single point with independent-particle optics (22 atoms, 196 k-points, 253 bands, k·p interpolation between the k-points): 3.7 min on 4 vCPUs (Intel Xeon)."]}}